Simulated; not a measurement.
{"formula": "Ca3H5Br", "space_group": "Cmcm", "property": "electric field gradients and quadrupole couplings", "method": {"name": "r²SCAN", "program": "dft", "known_error": "In our tests on 74 crystals, 83 quadrupole couplings of various elements lay typically 10% from the measured ones, and within 25% four times in five, though small ones can be far off."}, "notes": ["The gradients are for atoms at rest. Vzz is the tensor's principal value of largest size. A coupling is the size of eQVzz/h, for the isotope's tabulated quadrupole moment Q (Stone, IAEA, INDC(NDS)-0833, 2021). A site's number counts its element's sites in the structure's order.", "Our tests had no ²H.", "The remaining notes are on the crystal's structure and ground state.", "The gap in r²SCAN is typically 20 to 30% too narrow, by our tests."], "caution": "Some of these results are doubtful; see the notes after them.", "structure": {"cell": {"a": 3.752, "b": 12.339, "c": 10.989}, "sites": [["Ca", "4c", 0, 0.087, 0.25], ["Ca", "8f", 0, 0.3759, 0.0375], ["H", "4a", 0, 0, 0], ["H", "8f", 0, 0.1928, 0.0658], ["H", "8f", 0, 0.4569, 0.6419], ["Br", "4c", 0, 0.8328, 0.25]], "relaxed_in": "r²SCAN", "starting_structure": "a calculated one from the Alexandria database"}, "values": {"sites": {"Ca1": {"Vzz_1e21_V_per_m2": 4.25, "asymmetry": 0.08, "isotope": "43Ca", "quadrupole_coupling_size_MHz": 4.19, "highest_NQR_line_MHz": 0.898}, "Ca2": {"Vzz_1e21_V_per_m2": -1.24, "asymmetry": 0.54, "isotope": "43Ca", "quadrupole_coupling_size_MHz": 1.23, "highest_NQR_line_MHz": 0.255}, "H1": {"Vzz_1e21_V_per_m2": -0.21, "asymmetry": 0.43, "isotope": "2H", "quadrupole_coupling_size_MHz": 0.014, "highest_NQR_line_MHz": 0.012}, "H2": {"Vzz_1e21_V_per_m2": 0.082, "asymmetry": 0.47, "isotope": "2H", "quadrupole_coupling_size_MHz": 0.0056, "highest_NQR_line_MHz": 0.0049}, "H3": {"Vzz_1e21_V_per_m2": 0.087, "asymmetry": 0.86, "isotope": "2H", "quadrupole_coupling_size_MHz": 0.006, "highest_NQR_line_MHz": 0.0058}, "Br": {"Vzz_1e21_V_per_m2": -3.32, "asymmetry": 0.51, "Vzz_axis": "along a", "isotope": "79Br", "quadrupole_coupling_size_MHz": 24.8, "highest_NQR_line_MHz": 12.9}}}, "ground_state": {"method": "r²SCAN", "program": "dft", "energy_above_hull_meV_per_atom": 21, "magnetic_order": "none"}, "notes_on_the_results": {"notes": ["By Löwdin's projections, Br's p orbital along the axis of Vzz holds 1.83 electrons, and the two across it 1.80 each on average. These counts move charge from anions to cations, so they compare only between sites with like neighbours, and to about 0.03 electron. In our tests an imbalance of under 0.2 electron followed the gradient poorly.", "Where the asymmetry is near 1, Vzz's sign and axis say little."]}, "run_times": {"this_property": ["r²SCAN single point with electric field gradients (18 atoms, 180 k-points): 15 s on 4 vCPUs (Intel Xeon).", "r²SCAN single point (18 atoms, 180 k-points): 23 s on 4 vCPUs (Intel Xeon).", "Together these used 2.5 vCPU-minutes."]}}